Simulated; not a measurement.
{"formula": "Li5HF4", "space_group": "R-3m", "property": "effective masses", "method": {"name": "r²SCAN without spin–orbit coupling or phonons, as the bare bands' conductivity masses, averaged over each edge's carriers at 300 K", "program": "The DFT code and BoltzTraP2 26.3.1", "known_error": "In our tests against HSE06 with spin–orbit coupling, r²SCAN's mean masses were 8% off for the electrons of 12 semiconductors and 13% off for the holes of nine, which were mostly too light."}, "notes": ["A carrier's mass is the harmonic mean over directions.", "The distance to the next band is the least at one k-point, among the states within 0.1 eV of the edge.", "Values are capped at 50 mₑ. A heavier mass is only rough, and the interpolation's noise can make it far too light.", "Coordinates of k are in the reciprocal axes of the conventional cell.", "The remaining notes are on the crystal's structure and ground state.", "The gap in r²SCAN is typically 20 to 30% too narrow, by our tests."], "structure": {"cell": {"a": 2.823, "c": 34.691}, "sites": [["Li", "3a", 0, 0, 0], ["Li", "6c", 0, 0, 0.2006], ["Li", "6c", 0, 0, 0.3997], ["H", "3b", 0, 0, 0.5], ["F", "6c", 0, 0, 0.0996], ["F", "6c", 0, 0, 0.3001]], "relaxed_in": "r²SCAN", "starting_structure": "a calculated one from the Alexandria database"}, "values": {"electron_mass_mₑ": 0.75, "electron_masses_by_direction_mₑ": {"in the ab plane": 0.5, "along c": "over 50"}, "electron_density_of_states_mass_mₑ": 3.1, "effective_density_of_conduction_states_at_300_K_per_cm3": 1.4e+20, "conduction_bottom_at": "zone-boundary point k = (0, 0.5, 1)", "distance_to_the_next_conduction_band_eV": 2.69, "hole_mass_mₑ": 1.6, "hole_masses_by_direction_mₑ": {"in the ab plane": 1.1, "along c": "over 50"}, "hole_density_of_states_mass_mₑ": 4.0, "effective_density_of_valence_states_at_300_K_per_cm3": 2e+20, "valence_top_at": "near k = (0.33, 0.33, 0.33)", "distance_to_the_next_valence_band_eV": "over 3"}, "ground_state": {"method": "r²SCAN", "program": "dft", "energy_above_hull_meV_per_atom": 7, "magnetic_order": "none"}, "notes_on_the_results": {"notes": ["Electrons, whose edge lies at the zone-boundary point k = (0, 0.5, 1): 0.50 mₑ in the ab plane and 83 along c, with a harmonic mean of 0.75. Their density-of-states mass, with all bands and valleys, is 3.08 mₑ. At the edge's own wavevector, the next band lies 2.78 eV higher. Among the states within 0.1 eV of the edge, that vertical distance falls to about 2.69 eV.", "Holes, whose edge lies at a point near k = (0.33, 0.33, 0.33): 1.07 mₑ in the ab plane and over 100000 along c, with a harmonic mean of 1.60. Their density-of-states mass, with all bands and valleys, is 3.98 mₑ. At the edge's own wavevector, the next band lies 4.03 eV lower. Among the states within 0.1 eV of the edge, that vertical distance falls to about 3.85 eV."]}, "run_times": {"this_property": ["r²SCAN single point with band energies, 5 runs (10 atoms, 128 k-points): from 3 s (bands at 1 k-point) to 9 s (bands at 256 k-points) on 4 vCPUs (Intel Xeon), summing to 33 s.", "r²SCAN single point with band energies, 2 runs (10 atoms, 128 k-points, bands at 320 k-points): 4 to 6 s each on 16 vCPUs (Intel Xeon).", "BoltzTraP2, band interpolation and Boltzmann transport (10 atoms, 2 bands, 656 irreducible k-points): 38 s on 4 vCPUs (Intel Xeon).", "Together these used 7.4 vCPU-minutes."]}}